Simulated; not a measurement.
{"film": "amorphous InGaZnO₄ (cooled at 3 K/ps)", "defect": "an oxygen vacancy", "method": "Plane-wave PAW DFT in VASP 6.6.1, with the potentials In_d, Ga_d_GW, Zn, O and H, at 450 eV, in a periodic amorphous cell of about 72 metal atoms, made self-consistent at the one k-point (¼, ¼, ¼). Each run begins with a rough one in PBEsol, which in a charged cell gives a BRMIX warning, as it starts from neutral atoms. Every run is a single point at a structure that r²SCAN relaxed in our DFT code, in a cell that a learned potential had quenched. A defect's structure is a minimum from a search about one site. It needn't be the lowest there, nor its charge the stable one. The cell has one defect for about 100 O, and a uniform background cancels any charge. Its O are matched to the perfect film's by the least movement, which also names any vacant site, and a distance from the defect is from the nearest of that site and its H. r²SCAN and LAK are meta-GGAs, and HSE06 is a screened hybrid. A hyperfine coupling, as ESR or ENDOR sees it, is between the cell's one unpaired electron and a nucleus, with the atoms at rest, scalar relativity and no spin–orbit coupling. It has an isotropic (Fermi contact) part and a dipolar one, and its principal values include both. The core's polarisation is included for O, and left out for the metals. The nuclear g-factors are 5.586 for ¹H, −0.758 for ¹⁷O, 1.231 for ¹¹⁵In, 1.344 for ⁶⁹Ga and 0.350 for ⁶⁷Zn, from PySCF's table. An atom's spin is that within its own sphere, so the atoms' spins add up to less than one, and H's small sphere holds only about 37% of a neutral H atom's. The spread is the share of the atoms over which the spin lies, by the participation ratio of their spins' sizes. The pattern's standard deviation is that in field of all the ESR lines together, resolved splittings included, from the couplings of all the cell's In, Ga and H, taken as those isotopes, over all directions, at a g of 2 and in a much greater field. It isn't one line's width, and where one nucleus gives most of it, ESR may see separate lines. In, Ga and Zn count as bonded to O within 2.65, 2.35 and 2.5 Å, and to H within 2.45, 2.2 and 2.25, and H to O within 1.3.", "film's_making": "The film is modelled by 8 cubic, periodic and stoichiometric cells of 168 atoms, with no surface and no hydrogen of their own. A learned potential cooled each from a melt, at 3 K/ps from 1,900 to 700 K, at no pressure. r²SCAN relaxed the cells to zero pressure, though a cube keeps a shear stress of about 1 GPa, and aged them: it put a vacancy (neutral, and +2) or a proton at each O, or a hydride beside each metal atom, relaxed, undid that and relaxed again, and kept any form that was over 0.04 eV lower with no O–O or metal–metal bond. A wider search can still find lower ones. A sputtered or ALD film isn't made so, and its structure may differ.", "known_errors": "Such a form is almost never the stable one, and many sites have none. Of about 2,100, 99% lay over the mean of the two neighbouring charges in HSE06, and a neutral H atom by 1.7 to 3.2 eV. In eight small radicals in r²SCAN, each element's largest principal values were on average within 3% of those of PySCF with all electrons. In another, whose spin lies in a p orbital of O, r²SCAN's isotropic part there was 50% too large, and HSE06's 4%. At a Zn with spin in its d shell, the core's term that is left out can exceed the isotropic coupling. In six defects' cells in r²SCAN, four k-points moved the largest isotropic coupling by at most 3%, though in three the gap closed, so a larger cell, which wasn't tried, might not hold the electron so. LAK's and HSE06's values are at r²SCAN's structure, and would differ at their own. No second code has repeated a film.", "lab_check": "Against the largest principal values at ten nuclei, of interstitial Zn in ZnSe, H in CaF₂, muonium in MgO and the radicals ZnH, GaO and InO, HSE06's median miss was 5%, with eight within 30%, which passes our bars of 15% and three quarters. r²SCAN's was 5%, and LAK's 6%. But the only Ga and In among them, in GaO and InO, were 46 and 68% too small in HSE06, 30 and 44% in r²SCAN, and 10 and 12% in LAK. We found no measured coupling of a vacancy, or in a film.", "series": "Hyperfine couplings: oxygen vacancies in amorphous InGaZnO₄ (cooled at 3 K/ps)", "cell": {"name": "cell 8, site 120", "atoms_with_no_defect": "In24 Ga24 Zn24 O96", "side_Å": 12.8, "film's_density_g/cm³": 5.88}, "charge": "+1", "metals_about_the_vacant_site_in_the_perfect_film": "InGaZn2", "atoms_within_4_Å_of_the_defect_or_described_below,_by_their_numbers_in_this_cell,_xyz_in_Å": "the vacant site: 0.00 0.00 0.00; Ga 31: 0.50 -1.43 -0.58; In 13: 0.94 0.59 1.79; O 92: -1.11 -2.02 0.23; Zn 57: 0.02 2.18 -1.14; Zn 59: -2.01 -0.68 1.36; O 104: 1.37 2.10 0.30; O 79: -1.15 0.85 2.20; O 111: -0.33 -1.71 -2.23; O 76: -1.56 2.38 -0.09; O 97: 2.73 -0.26 1.03; O 75: 0.58 1.33 -2.73; O 81: 1.87 -2.62 -0.46; O 147: 1.10 -1.33 2.87; Zn 62: 3.53 0.96 -0.25; In 3: -0.46 -0.32 -3.70; In 22: -2.18 -2.58 -1.76; O 127: -3.77 -0.52 0.49; In 20: -1.80 -3.63 1.54", "electrons": "one more than O²⁻, OH⁻, H⁻ and H₂ need", "spin's_spread": {"r²SCAN": 0.036, "LAK": 0.035, "HSE06": 0.032}, "atom_with_the_most_spin_in_its_sphere": {"r²SCAN": "Ga 31", "LAK": "Ga 31", "HSE06": "Ga 31"}, "nuclei,_which_are_any_H_and_the_atoms_with_the_most_spin_or_contact_density": [{"nucleus": "⁶⁹Ga of atom 31", "neighbours": "O at 1.82, 1.87 and 1.90 Å; nearest metal Zn at 3.06 Å", "from_the_defect_Å": 1.62, "in_the_perfect_film": "O at 1.79, 1.81, 1.85 and 1.88 Å; nearest metal Zn at 2.94 Å", "moved_from_there_Å": 0.23, "spin_in_s,_p_and_d": {"r²SCAN": "0.117 0.114 0.004", "LAK": "0.123 0.115 0.003", "HSE06": "0.121 0.116 0.007"}, "isotropic_coupling_MHz": {"r²SCAN": 2270, "LAK": 2399, "HSE06": 2320}, "principal_values_MHz": {"r²SCAN": [2197, 2201, 2412], "LAK": [2321, 2325, 2552], "HSE06": [2245, 2248, 2467]}}, {"nucleus": "¹⁷O of atom 97", "neighbours_(and_how_many_O_each_metal_has)": "Ga at 1.91 Å (5 O), Zn at 1.94 Å (3 O), In at 2.12 Å (5 O)", "from_the_defect_Å": 2.93, "in_the_perfect_film": "Ga at 1.89 Å (5 O), Zn at 1.95 Å (4 O), In at 2.16 Å (6 O)", "moved_from_there_Å": 0.1, "spin_in_s,_p_and_d": {"r²SCAN": "0.005 0.066 0.000", "LAK": "0.005 0.066 0.000", "HSE06": "0.005 0.062 0.000"}, "isotropic_coupling_MHz": {"r²SCAN": -42.9, "LAK": -45.7, "HSE06": -42.6}, "principal_values_MHz": {"r²SCAN": [-29.6, -30.0, -69.1], "LAK": [-33.2, -33.4, -70.4], "HSE06": [-29.5, -30.2, -68.1]}}, {"nucleus": "¹⁷O of atom 92", "neighbours_(and_how_many_O_each_metal_has)": "Ga at 1.90 Å (3 O), Zn at 1.97 Å (4 O), In at 2.19 Å (5 O), In at 2.32 Å (5 O)", "from_the_defect_Å": 2.32, "in_the_perfect_film": "Ga at 1.88 Å (4 O), Zn at 2.05 Å (5 O), In at 2.09 Å (5 O), In at 2.21 Å (5 O)", "moved_from_there_Å": 0.28, "spin_in_s,_p_and_d": {"r²SCAN": "0.008 0.052 0.000", "LAK": "0.008 0.057 0.000", "HSE06": "0.008 0.050 0.000"}, "isotropic_coupling_MHz": {"r²SCAN": -69.0, "LAK": -70.4, "HSE06": -71.2}, "principal_values_MHz": {"r²SCAN": [-58.3, -58.6, -90.1], "LAK": [-59.6, -60.0, -91.7], "HSE06": [-60.4, -60.8, -92.4]}}, {"nucleus": "¹¹⁵In of atom 13", "neighbours": "O at 2.09, 2.12, 2.15, 2.17 and 2.21 Å; nearest metal Ga at 3.00 Å", "from_the_defect_Å": 2.11, "in_the_perfect_film": "O at 2.09, 2.14, 2.16, 2.21, 2.22 and 2.22 Å; nearest metal Ga at 3.00 Å", "moved_from_there_Å": 0.07, "spin_in_s,_p_and_d": {"r²SCAN": "0.010 0.011 0.009", "LAK": "0.008 0.010 0.009", "HSE06": "0.012 0.012 0.009"}, "isotropic_coupling_MHz": {"r²SCAN": 296, "LAK": 227, "HSE06": 328}, "principal_values_MHz": {"r²SCAN": [277, 278, 334], "LAK": [207, 208, 267], "HSE06": [307, 308, 371]}}, {"nucleus": "¹¹⁵In of atom 20", "neighbours": "O at 2.07, 2.11, 2.12, 2.16 and 2.19 Å; nearest metal Zn at 2.97 Å", "from_the_defect_Å": 4.34, "in_the_perfect_film": "O at 2.09, 2.09, 2.11, 2.12 and 2.19 Å; nearest metal Zn at 3.07 Å", "moved_from_there_Å": 0.05, "spin_in_s,_p_and_d": {"r²SCAN": "0.003 0.002 0.001", "LAK": "0.003 0.002 0.001", "HSE06": "0.003 0.002 0.001"}, "isotropic_coupling_MHz": {"r²SCAN": 104, "LAK": 85, "HSE06": 92}, "principal_values_MHz": {"r²SCAN": [101, 102, 110], "LAK": [81, 82, 91], "HSE06": [89, 89, 98]}}, {"nucleus": "¹¹⁵In of atom 22", "neighbours": "O at 2.08, 2.10, 2.11, 2.13 and 2.32 Å; nearest metal Ga at 3.14 Å", "from_the_defect_Å": 3.81, "in_the_perfect_film": "O at 2.08, 2.10, 2.13, 2.13 and 2.21 Å; nearest metal Ga at 3.04 Å", "moved_from_there_Å": 0.1, "spin_in_s,_p_and_d": {"r²SCAN": "0.004 0.000 0.000", "LAK": "0.003 0.000 0.000", "HSE06": "0.004 0.001 0.000"}, "isotropic_coupling_MHz": {"r²SCAN": 126, "LAK": 99, "HSE06": 117}, "principal_values_MHz": {"r²SCAN": [125, 125, 129], "LAK": [97, 97, 101], "HSE06": [115, 115, 120]}}], "ESR_pattern's_standard_deviation_mT": {"whole": {"r²SCAN": 97.3, "LAK": 99.7, "HSE06": 100.0}, "without_the_nucleus_that_adds_most": {"r²SCAN": 35.2, "LAK": 27.3, "HSE06": 37.4}}, "run_times": ["r²SCAN single point with spin, and hyperfine couplings, in VASP (167 atoms): 2,789 s on 16 vCPUs (AMD EPYC).", "LAK single point with spin, and hyperfine couplings, in VASP (167 atoms): 3,133 s on 16 vCPUs (AMD EPYC).", "HSE06 single point with spin, and hyperfine couplings, in VASP (167 atoms): 2,744 s on 32 vCPUs (Intel Xeon)."]}